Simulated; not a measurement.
{"material": "Mg₂La on AlGaN₂(0001)", "family": "contacts to nitride semiconductors", "design": {"semiconductor": "AlGaN2", "face": "(0001)", "contact": "Mg2La"}, "name": "Mg₂La on AlGaN₂(0001)", "semiconductor": "AlGaN2", "semiconductor_face": "(0001)", "contact": "Mg2La", "contact_structure": "relaxed from COD 2206344", "contact_space_group": "Fd-3m", "spin": "none, so any magnetic order is left out", "terminating_element": null, "segregated_element": null, "method": "Periodic cells of alternating semiconductor and contact, each with two interfaces and its own orientation of the contact, which takes the strain. The learned potential PET-MAD chose each cell's endings and arrangement. Our DFT code then relaxed all but the semiconductor's middle in r²SCAN (PAW, 480 eV). A barrier joins r²SCAN's Fermi level to the bulk's HSE06 band edges through the electrostatic potential in that middle, with spin–orbit coupling in the valence edge. It is the named face's, and the interface energy is the mean of that face's and the opposite one's. The interface energy is against the bulk semiconductor and the strained contact, whose strain energy is the learned potential's, at the chemical potentials given, which are in the middle of any range that is left free, and against the pure element for any added atoms. That with no reservoir has each cell at the potentials that favour it least, of those that the two crystals allow with the difference between the two mixed elements held as given. A relaxation has settled once its forces are under 0.12 eV/Å and the next step promises under 0.03 eV, or once they are under 0.35 eV/Å and two steps have gained under 0.03 eV.", "check_against_measurements": {"summary": "This method failed its comparison with measurements on such contacts. Against published electron barriers of 13 contacts on GaN and AlN, it was 1.16 eV off (root mean square), though studies of n-type and p-type layers differ by more than that among themselves. Within one study, the difference between two contacts was 1.00 eV off, which is worse than the 0.42 eV of predicting none. AlGaN₂, BN, most compounds and interface energies are unchecked. That comparison came before the search was made to favour stoichiometric faces, and a rerun of most of its cases was still worse than predicting none. The calculated gaps of GaN and AlN are 3.15 and 5.61 eV, against a measured 3.43 (Liu et al., MRS Proceedings) and 6.02 (Physical Review B 82, 075208, 2010). So these values are this method's, and aren't known to be a real contact's.", "properties": {}}, "notes": ["across this face the ordered alloy is a stack of pure planes, and each face is tried with only three of its four endings, so which parent compound's layer the contact meets, and a surplus of up to a plane, needn't be a preference", "on this polar face the barrier is rough, as the potential's slope in the semiconductor's middle is followed in a straight line to the face", "every interface is clean and at 0 K; the search lets the outer 3 to 4 Å of each crystal mix, which for a reactive metal can take up most or all of the contact, as that may be only 11 Å thick", "the search is short and can miss the lowest arrangement, and the barriers have no image lowering or band bending", "the k-mesh is shifted to leave out the zone's centre, so states at a band's very edge aren't sampled; a negative barrier means that the Fermi level lies in the band, and its size is rough", "VASP supplied the band edges' small steps from the k-mesh to the true extrema, and the spin–orbit shift", "the two mixed elements' chemical potentials differ as the energies of formation of AlN and GaN do, or as nearly as the contact allows", "in choosing the cells, any more or less N than a stoichiometric face has was priced at whichever end of the semiconductor's range of chemical potentials favours it least", "AlGaN₂ is an ordered crystal, which stands for the alloy with equal parts", "the search could add or remove outer atoms, so the element that meets the contact needn't be the one that usually ends this face"], "caution": "Some of these results are doubtful; see the notes after them.", "electron_barrier_eV": 0.31, "hole_barrier_eV": 3.87, "hse06_band_gap_eV": 4.18, "interface_energy_J_per_m2": 0.16, "interface_energy_with_no_reservoir_J_per_m2": 0.76, "values_are": "means over the cells", "cells_without_a_result": 0, "barrier_standard_error_eV": 0.47, "barrier_standard_error_is": "from these cells' scatter", "chemical_potentials_against_the_elements_eV": {"Al": -2.6, "Ga": -0.65, "N": -0.65, "Mg": -0.12, "La": -0.23}, "cells": [{"contact_face": "(111)", "contact_strains_percent": [1.2, 1.2], "area_angstrom2": 34.3, "formula": "Al16Ga16La7Mg10N35", "electron_barrier_eV": 0.79, "hole_barrier_eV": 3.4, "interface_energy_J_per_m2": 0.13, "rough_electron_barrier_at_the_opposite_face_eV": 1.55, "k_mesh": [6, 6, 1], "largest_force_eV_per_angstrom": 0.161, "relaxation_settled": true, "thickest_mixed_layer_angstrom": 1.0, "contact_atoms": 17, "contact_atoms_over_3.6_angstrom_from_the_semiconductors": 9, "structure_from_the_learned_potential": {"lattice_angstrom": [[6.291, 0.0, 0.0], [-3.145, 5.448, 0.0], [1.627, 1.851, 35.85]], "species": ["Mg", "Mg", "Mg", "N", "La", "Mg", "La", "N", "N", "N", "N", "Ga", "Ga", "Ga", "Ga", "N", "N", "N", "N", "Al", "Al", "Al", "Al", "N", "N", "N", "N", "Ga", "Ga", "Ga", "Ga", "N", "N", "N", "N", "Al", "Al", "Al", "Al", "N", "N", "N", "N", "Ga", "Ga", "Ga", "Ga", "N", "N", "N", "N", "Al", "Al", "Al", "Al", "N", "N", "N", "N", "Ga", "Ga", "Ga", "Ga", "Al", "Al", "N", "N", "N", "N", "Al", "Al", "La", "N", "N", "Mg", "La", "Mg", "La", "Mg", "Mg", "Mg", "La", "Mg", "La"], "cartesian_positions_angstrom": [[-0.145, 1.842, -15.237], [-1.636, 4.547, -15.277], [3.057, 1.984, -15.238], [-0.743, 4.367, -13.46], [1.383, 4.491, -12.86], [4.671, 2.734, -12.598], [1.519, 0.801, -12.307], [1.568, 2.734, -10.64], [3.138, 5.434, -10.6], [3.154, 0.004, -10.592], [4.72, 2.725, -10.538], [3.17, 1.836, -9.863], [-0.026, 1.834, -9.854], [1.576, 4.534, -9.824], [-1.564, 4.501, -9.832], [0.002, 1.815, -7.91], [3.143, 1.818, -7.911], [1.574, 4.538, -7.892], [-1.572, 4.538, -7.897], [3.144, 0.004, -7.314], [6.294, 0.002, -7.313], [1.573, 2.719, -7.313], [4.717, 2.72, -7.313], [-0.001, 0.001, -5.432], [-1.574, 2.723, -5.433], [3.144, 0.002, -5.433], [1.571, 2.724, -5.432], [1.572, 4.541, -4.758], [3.144, 1.817, -4.757], [-1.573, 4.54, -4.758], [-0.001, 1.817, -4.757], [1.573, 4.54, -2.798], [3.145, 1.816, -2.798], [-1.573, 4.54, -2.798], [0.0, 1.816, -2.798], [0.0, 0.0, -2.226], [-1.573, 2.724, -2.226], [3.145, 0.0, -2.226], [1.573, 2.724, -2.226], [0.0, 0.0, -0.334], [-1.573, 2.724, -0.334], [3.145, 0.0, -0.334], [1.573, 2.724, -0.334], [1.573, 4.54, 0.334], [3.145, 1.816, 0.334], [-1.573, 4.54, 0.334], [0.0, 1.816, 0.334], [1.573, 4.54, 2.3], [3.145, 1.816, 2.3], [-1.573, 4.54, 2.3], [0.0, 1.816, 2.3], [0.0, 0.0, 2.872], [-1.573, 2.724, 2.872], [3.145, 0.0, 2.872], [1.573, 2.724, 2.872], [-0.002, 0.016, 4.765], [-1.551, 2.714, 4.76], [3.143, 0.009, 4.965], [1.549, 2.714, 4.761], [1.648, 4.493, 5.394], [3.144, 1.922, 5.386], [-1.652, 4.492, 5.395], [-0.001, 1.812, 5.491], [3.143, 0.024, 7.146], [3.142, 5.423, 8.086], [1.569, 4.526, 7.414], [-1.573, 4.526, 7.413], [3.144, 1.848, 7.4], [-0.002, 1.803, 7.43], [1.578, 2.701, 8.089], [4.709, 2.702, 8.089], [0.002, 4.682, 10.117], [1.494, 2.881, 9.937], [-1.49, 2.88, 9.937], [0.003, 1.47, 10.413], [3.146, 3.05, 11.538], [-0.0, 0.9, 13.272], [-0.001, 4.68, 14.202], [3.147, 4.644, 15.748], [4.718, 1.939, 15.687], [1.58, 1.942, 15.697], [-0.004, 4.668, 17.403], [3.166, 2.818, 18.176], [0.022, 1.022, 18.812]]}, "structure_relaxed_in_r2scan": {"lattice_angstrom": [[6.291, 0.0, 0.0], [-3.145, 5.448, 0.0], [1.43, 1.776, 36.156]], "species": ["Mg", "Mg", "Mg", "N", "La", "Mg", "La", "N", "N", "N", "N", "Ga", "Ga", "Ga", "Ga", "N", "N", "N", "N", "Al", "Al", "Al", "Al", "N", "N", "N", "N", "Ga", "Ga", "Ga", "Ga", "N", "N", "N", "N", "Al", "Al", "Al", "Al", "N", "N", "N", "N", "Ga", "Ga", "Ga", "Ga", "N", "N", "N", "N", "Al", "Al", "Al", "Al", "N", "N", "N", "N", "Ga", "Ga", "Ga", "Ga", "Al", "Al", "N", "N", "N", "N", "Al", "Al", "La", "N", "N", "Mg", "La", "Mg", "La", "Mg", "Mg", "Mg", "La", "Mg", "La"], "cartesian_positions_angstrom": [[-0.034, 1.693, -15.352], [-1.496, 4.452, -15.284], [3.16, 1.902, -15.271], [-0.69, 4.344, -13.381], [1.418, 4.419, -12.887], [4.691, 2.675, -12.606], [1.529, 0.742, -12.344], [1.569, 2.733, -10.605], [3.144, 5.433, -10.558], [3.151, 0.002, -10.541], [4.716, 2.718, -10.525], [3.162, 1.832, -9.864], [-0.02, 1.831, -9.863], [1.576, 4.537, -9.826], [-1.562, 4.496, -9.833], [0.002, 1.816, -7.89], [3.142, 1.82, -7.886], [1.573, 4.538, -7.875], [-1.573, 4.538, -7.876], [3.143, 0.005, -7.319], [6.293, 0.002, -7.317], [1.572, 2.72, -7.315], [4.717, 2.72, -7.315], [-0.0, 0.001, -5.42], [-1.573, 2.723, -5.419], [3.145, 0.001, -5.421], [1.572, 2.724, -5.418], [1.572, 4.54, -4.763], [3.145, 1.816, -4.762], [-1.572, 4.54, -4.764], [-0.0, 1.816, -4.761], [1.573, 4.54, -2.798], [3.145, 1.816, -2.798], [-1.573, 4.54, -2.798], [0.0, 1.816, -2.798], [0.0, 0.0, -2.226], [-1.573, 2.724, -2.226], [3.145, 0.0, -2.226], [1.573, 2.724, -2.226], [0.0, 0.0, -0.334], [-1.573, 2.724, -0.334], [3.145, 0.0, -0.334], [1.573, 2.724, -0.334], [1.573, 4.54, 0.334], [3.145, 1.816, 0.334], [-1.573, 4.54, 0.334], [0.0, 1.816, 0.334], [1.573, 4.54, 2.3], [3.145, 1.816, 2.3], [-1.573, 4.54, 2.3], [0.0, 1.816, 2.3], [0.0, 0.0, 2.872], [-1.573, 2.724, 2.872], [3.145, 0.0, 2.872], [1.573, 2.724, 2.872], [0.0, 0.013, 4.759], [-1.565, 2.716, 4.758], [3.146, 0.006, 4.812], [1.566, 2.717, 4.759], [1.6, 4.521, 5.409], [3.146, 1.856, 5.427], [-1.6, 4.521, 5.408], [0.001, 1.821, 5.473], [3.145, 0.009, 7.631], [3.146, 5.438, 8.033], [1.592, 4.523, 7.377], [-1.592, 4.522, 7.375], [3.147, 1.844, 7.407], [0.001, 1.817, 7.424], [1.575, 2.719, 8.101], [4.719, 2.72, 8.102], [0.01, 4.568, 10.516], [1.499, 2.833, 9.956], [-1.487, 2.837, 9.957], [0.004, 1.438, 10.457], [3.152, 3.012, 11.526], [0.013, 0.774, 13.374], [0.03, 4.384, 14.272], [3.152, 4.417, 15.851], [4.706, 1.71, 15.836], [1.579, 1.702, 15.865], [-0.017, 4.467, 17.718], [3.127, 2.627, 18.37], [-0.032, 0.796, 18.934]]}}, {"contact_face": "(111)", "contact_strains_percent": [1.2, 1.2], "area_angstrom2": 34.3, "formula": "Al16Ga16La8Mg15N36", "electron_barrier_eV": -0.16, "hole_barrier_eV": 4.35, "interface_energy_J_per_m2": 0.2, "rough_electron_barrier_at_the_opposite_face_eV": 0.75, "k_mesh": [6, 6, 1], "largest_force_eV_per_angstrom": 0.09, "relaxation_settled": true, "thickest_mixed_layer_angstrom": 2.0, "contact_atoms": 23, "contact_atoms_over_3.6_angstrom_from_the_semiconductors": 11, "structure_from_the_learned_potential": {"lattice_angstrom": [[6.291, 0.0, 0.0], [-3.145, 5.448, 0.0], [-0.764, 2.055, 39.721]], "species": ["La", "Mg", "La", "N", "Mg", "Mg", "Mg", "N", "N", "N", "N", "Ga", "Ga", "Ga", "Ga", "N", "N", "N", "N", "Al", "Al", "Al", "Al", "N", "N", "N", "N", "Ga", "Ga", "Ga", "Ga", "N", "N", "N", "N", "Al", "Al", "Al", "Al", "N", "N", "N", "N", "Ga", "Ga", "Ga", "Ga", "N", "N", "N", "N", "Al", "Al", "Al", "Al", "N", "N", "N", "N", "Ga", "Ga", "Ga", "Ga", "Al", "Al", "Al", "N", "N", "N", "N", "Al", "La", "N", "Mg", "N", "La", "N", "Mg", "Mg", "La", "Mg", "La", "Mg", "Mg", "Mg", "La", "Mg", "La", "Mg", "Mg", "Mg"], "cartesian_positions_angstrom": [[1.481, 2.697, -15.103], [-1.686, 4.503, -14.537], [4.711, 0.923, -13.408], [0.338, 1.961, -13.339], [-0.019, 3.552, -12.065], [1.497, 0.902, -12.034], [3.137, 3.64, -11.991], [-0.036, 5.429, -10.664], [-3.116, 5.422, -10.635], [-1.577, 2.758, -10.644], [1.584, 2.73, -10.622], [1.561, 4.583, -9.863], [3.18, 1.788, -9.862], [-0.039, 1.794, -9.855], [-1.565, 4.538, -9.785], [1.57, 4.548, -7.93], [3.153, 1.81, -7.93], [-0.005, 1.813, -7.928], [-1.57, 4.539, -7.881], [1.574, 2.725, -7.328], [4.718, 2.718, -7.296], [6.286, 0.002, -7.298], [3.151, 0.003, -7.294], [-0.003, 0.002, -5.436], [-1.574, 2.722, -5.434], [3.146, 0.002, -5.433], [1.572, 2.725, -5.454], [1.572, 4.538, -4.748], [3.142, 1.819, -4.748], [-1.574, 4.541, -4.748], [0.002, 1.818, -4.748], [1.573, 4.54, -2.798], [3.145, 1.816, -2.798], [-1.573, 4.54, -2.798], [0.0, 1.816, -2.798], [0.0, 0.0, -2.226], [-1.573, 2.724, -2.226], [3.145, 0.0, -2.226], [1.573, 2.724, -2.226], [0.0, 0.0, -0.334], [-1.573, 2.724, -0.334], [3.145, 0.0, -0.334], [1.573, 2.724, -0.334], [1.573, 4.54, 0.334], [3.145, 1.816, 0.334], [-1.573, 4.54, 0.334], [0.0, 1.816, 0.334], [1.573, 4.54, 2.3], [3.145, 1.816, 2.3], [-1.573, 4.54, 2.3], [0.0, 1.816, 2.3], [0.0, 0.0, 2.872], [-1.573, 2.724, 2.872], [3.145, 0.0, 2.872], [1.573, 2.724, 2.872], [-0.01, -0.001, 4.955], [-1.591, 2.72, 4.756], [3.154, 0.026, 4.756], [1.589, 2.708, 4.757], [1.484, 4.482, 5.404], [3.147, 1.821, 5.5], [-1.487, 4.505, 5.381], [-0.004, 1.913, 5.396], [3.138, 5.436, 7.134], [4.735, 2.76, 8.093], [3.177, 0.01, 8.143], [-0.003, 1.821, 7.392], [-1.548, 4.563, 7.368], [3.162, 1.825, 7.433], [1.573, 4.498, 7.425], [1.584, 2.679, 8.118], [0.176, 0.373, 10.21], [1.462, 2.388, 9.956], [3.441, 1.979, 10.582], [5.07, 1.8, 11.888], [0.039, 3.673, 11.33], [3.906, 4.742, 12.256], [5.456, 0.325, 13.177], [1.956, 0.659, 13.259], [3.95, 3.083, 13.953], [0.664, 4.606, 15.229], [0.698, 1.12, 16.352], [2.289, 3.844, 17.752], [3.853, 1.127, 17.722], [-0.868, 3.843, 17.751], [0.714, 1.123, 19.469], [3.857, 2.929, 20.218], [0.714, 4.759, 20.81], [5.448, 2.045, 22.684], [3.881, 4.761, 22.682], [2.296, 2.04, 22.727]]}, "structure_relaxed_in_r2scan": {"lattice_angstrom": [[6.291, 0.0, 0.0], [-3.145, 5.448, 0.0], [-0.806, 2.09, 40.099]], "species": ["La", "Mg", "La", "N", "Mg", "Mg", "Mg", "N", "N", "N", "N", "Ga", "Ga", "Ga", "Ga", "N", "N", "N", "N", "Al", "Al", "Al", "Al", "N", "N", "N", "N", "Ga", "Ga", "Ga", "Ga", "N", "N", "N", "N", "Al", "Al", "Al", "Al", "N", "N", "N", "N", "Ga", "Ga", "Ga", "Ga", "N", "N", "N", "N", "Al", "Al", "Al", "Al", "N", "N", "N", "N", "Ga", "Ga", "Ga", "Ga", "Al", "Al", "Al", "N", "N", "N", "N", "Al", "La", "N", "Mg", "N", "La", "N", "Mg", "Mg", "La", "Mg", "La", "Mg", "Mg", "Mg", "La", "Mg", "La", "Mg", "Mg", "Mg"], "cartesian_positions_angstrom": [[1.493, 2.675, -15.15], [-1.681, 4.473, -14.668], [4.707, 0.898, -14.016], [0.244, 1.962, -13.392], [-0.082, 3.549, -12.126], [1.456, 0.881, -12.129], [3.13, 3.621, -12.043], [-0.045, 5.418, -10.555], [-3.098, 5.413, -10.567], [-1.578, 2.779, -10.567], [1.576, 2.723, -10.61], [1.563, 4.579, -9.878], [3.176, 1.784, -9.879], [-0.039, 1.792, -9.879], [-1.567, 4.541, -9.754], [1.575, 4.542, -7.902], [3.151, 1.813, -7.903], [-0.003, 1.812, -7.907], [-1.572, 4.539, -7.824], [1.575, 2.723, -7.34], [4.718, 2.715, -7.308], [6.285, 0.002, -7.308], [3.154, 0.003, -7.31], [-0.003, 0.002, -5.416], [-1.572, 2.719, -5.416], [3.15, 0.002, -5.416], [1.573, 2.723, -5.436], [1.573, 4.537, -4.761], [3.144, 1.816, -4.761], [-1.572, 4.54, -4.766], [0.003, 1.817, -4.76], [1.573, 4.54, -2.798], [3.145, 1.816, -2.798], [-1.573, 4.54, -2.798], [0.0, 1.816, -2.798], [0.0, 0.0, -2.226], [-1.573, 2.724, -2.226], [3.145, 0.0, -2.226], [1.573, 2.724, -2.226], [0.0, 0.0, -0.334], [-1.573, 2.724, -0.334], [3.145, 0.0, -0.334], [1.573, 2.724, -0.334], [1.573, 4.54, 0.334], [3.145, 1.816, 0.334], [-1.573, 4.54, 0.334], [0.0, 1.816, 0.334], [1.573, 4.54, 2.3], [3.145, 1.816, 2.3], [-1.573, 4.54, 2.3], [0.0, 1.816, 2.3], [0.0, 0.0, 2.872], [-1.573, 2.724, 2.872], [3.145, 0.0, 2.872], [1.573, 2.724, 2.872], [-0.008, 0.0, 4.874], [-1.589, 2.725, 4.744], [3.157, 0.016, 4.742], [1.581, 2.712, 4.741], [1.503, 4.488, 5.418], [3.144, 1.817, 5.49], [-1.5, 4.514, 5.404], [-0.007, 1.897, 5.41], [3.144, 5.445, 7.246], [4.698, 2.76, 8.127], [3.19, 0.03, 8.164], [-0.012, 1.834, 7.378], [-1.537, 4.569, 7.37], [3.146, 1.823, 7.396], [1.572, 4.501, 7.406], [1.584, 2.676, 8.134], [0.219, 0.294, 10.335], [1.481, 2.412, 9.969], [3.46, 1.936, 10.591], [5.146, 1.646, 11.86], [0.036, 3.6, 11.372], [4.029, 4.675, 12.324], [5.505, 0.236, 13.265], [1.978, 0.643, 13.405], [4.076, 3.033, 14.056], [0.709, 4.688, 15.412], [0.695, 1.143, 16.46], [2.273, 3.853, 17.919], [3.843, 1.135, 17.895], [-0.881, 3.851, 17.89], [0.72, 1.125, 19.763], [3.827, 2.939, 20.393], [0.644, 4.763, 21.003], [5.416, 2.045, 22.893], [3.838, 4.772, 22.893], [2.246, 2.035, 22.901]]}}], "notes_on_the_results": {"notes": ["in cells 1 and 2 the two interfaces together hold much more N than the semiconductor's formula gives, as the search could add and remove atoms; a real contact with less N to draw on could have another barrier", "at electron barriers under 0.21 eV the Fermi level is inside r²SCAN's own conduction band, whose electrons may hold the barrier up", "in 1 of its 2 cells the two crystals have mixed, so the interface isn't abrupt: the barrier there is that of the mixed layer found, and not of the contact's own crystal and face, and the interface energy includes the heat of that reaction, as far as this thin cell and short search let it go", "the search could add or remove atoms at the chemical potentials given, as if from a reservoir, and the interface energy includes what that gained; had the two crystals been their only source, with pure elements left over or the alloy's proportions shifted, the same cells would give 0.76 J/m², or less if those elements reacted in turn"]}, "run_times": ["structure search with the learned potential PET-MAD, 2 runs (84 to 91 atoms): 432 to 434 s each on 16 vCPUs (AMD EPYC).", "r²SCAN relaxation in our DFT code, 2 runs (84 to 91 atoms): 487 to 623 s each on 16 vCPUs (Intel Xeon).", "r²SCAN single point in our DFT code (84 atoms): 412 s on 16 vCPUs (Intel Xeon).", "r²SCAN single point in our DFT code (91 atoms): 142 s on 16 vCPUs (Intel Xeon)."]}